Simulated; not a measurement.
{"formula": "ZrRhAs", "space_group": "F-43m", "property": "refractive index and optical absorption", "method": {"name": "r²SCAN by independent particles, moved to HSE06's gap, without excitons, local fields, phonons or spin–orbit coupling", "program": "dft", "known_error": "In our tests on 54 crystals with direct gaps over 1.2 eV, it missed the refractive index measured below the gap by 3% on average, while Abbe numbers were about a quarter too high, and absorption near the edge was often only half the measured."}, "notes": ["The onsets share the error of HSE06's gap. In our tests on 13 compounds of Ru, Rh or Os without moments, to which it gave under 2.3 eV, HSE06's gap was always wider than the measured one, by 0.35 eV on average.", "Coordinates of k are in the reciprocal axes of the conventional cell.", "The remaining notes are on the crystal's structure and ground state.", "The gap in r²SCAN is typically 20 to 30% too narrow, by our tests."], "caution": "Some of these results are doubtful; see the notes after them.", "structure": {"cell": {"a": 6.072}, "sites": [["Zr", "4a", 0, 0, 0], ["Rh", "4c", 0.25, 0.25, 0.25], ["As", "4b", 0.5, 0.5, 0.5]], "relaxed_in": "r²SCAN", "starting_structure": "a calculated one, made by putting other elements into a structure from the Materials Project or the Crystallography Open Database and relaxing it with the learned potential PET-OMat"}, "values": {"refractive_index_at_long_wavelengths": 3.82, "electronic_permittivity": 14.6, "refractive_index_at_589_nm": 4.69, "abbe_number": null, "onset_of_direct_absorption_at_1_per_μm_eV": 1.98, "onset_above_band_gap_eV": 0.26, "onset_of_direct_absorption_at_10_per_μm_eV": 2.36, "direct_absorption_at_589_nm_per_μm": 6.2, "efficiency_of_an_ideal_solar_cell_0.5_μm_thick_by_direct_absorption_percent": 19.4}, "ground_state": {"method": "r²SCAN", "program": "dft", "energy_above_hull_meV_per_atom": 9, "magnetic_order": "none"}, "notes_on_the_results": {"notes": ["Every transition is moved up by 0.30 eV, which makes the least direct gap 1.98 eV, as in HSE06. The band gap in HSE06 is 1.72 eV, and without phonons nothing is absorbed between the two.", "The transition across r²SCAN's least direct gap, at a point near k = (0.06, 0.06, 0), is weak: its Kane energy 2|p|²/m is 0.96 eV, as a mean over polarisations. The first transition at that point whose mean Kane energy is 1 eV or more lies 0.09 eV higher.", "Up to 9 eV, the mean ε₂, smoothed, has peaks of 35 at 3.1 eV, 26 at 3.7 eV and 21 at 4.9 eV.", "Light of 589 nm lies above the direct gap, so the index there is the real part of a complex one, which we haven't tested and which can change fast with the wavelength. The index rises by 0.5737 from 656 to 486 nm, for an Abbe number of 6.4, which doesn't count, since the crystal absorbs at or near those wavelengths.", "Sunlight (AM1.5G) offers 21.9 mA/cm² above the band gap of 1.72 eV, of which a film 500 nm thick on a mirror, with no reflection at its front, absorbs 14.9 by direct transitions. With only the radiative loss of a perfect absorber with that gap, a film's efficiency would be 19.4%.", "Spin–orbit coupling, which is left out, narrows the band gap by 0.06 eV, and may move the onsets by as much.", "The remaining notes are on the crystal's structure and ground state.", "The crystal lies 9 meV per atom above another structure of this formula, one built by analogy with a form of ZrRhP, in space group Pnma."]}, "run_times": {"this_property": ["HSE06 single point with band energies (3 atoms, 7×7×7 k-mesh, bands at 4 k-points): 16 s on 16 vCPUs (AMD EPYC).", "r²SCAN single point with independent-particle optics, 2 runs (3 atoms, 7×7×7 k-mesh): 5 s (1 k-point for the optics, 16 empty bands) and 12 s (22 empty bands) on 4 vCPUs (AMD EPYC).", "Together these used 5.4 vCPU-minutes."]}}